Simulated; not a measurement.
{"formula": "Rb2UPuO6", "space_group": "Fm-3m", "property": "magnetic ground state among collinear orders", "method": {"name": "r²SCAN+U (U = 1 eV on uranium and 1 eV on Pu)", "program": "dft", "known_error": "Our tests don't give its error for the magnetic order of a compound of Np or Pu, and it can choose the wrong order, or give one to a crystal that really has none."}, "notes": ["The moments are spins alone, and a site's is that within a sphere whose radius is about 0.4 of its atom's shortest bond.", "The values with spin–orbit coupling rest on a further run, with no atom moved and the spins started along c. All the others leave it out. A small change in an actinide's spin doesn't show that the coupling matters little.", "The moments on plutonium are the spins alone, without the orbital moment, which opposes the spin and is usually as large or larger. The real moments on plutonium, and their order, may be quite different, or they may vanish.", "In our tests on UO₂, CeO₂ and CeF₃, the gap in r²SCAN+U was about 1 to 3 eV too narrow (against the measured gaps in Chen and Kaltsoyannis, J. Phys. Chem. C 126, 11426, 2022; Lukens et al., Chemical Science, 2023; and Itoh et al., Journal of Luminescence, 2009).", "With spin–orbit coupling a gap in r²SCAN+U is usually too narrow, so it needn't be nearer the real one than the gap without."], "caution": "Some of these results are doubtful; see the notes after them.", "structure": {"cell": {"a": 8.678}, "sites": [["Rb", "8c", 0.25, 0.25, 0.25], ["U", "4a", 0, 0, 0], ["Pu", "4b", 0.5, 0.5, 0.5], ["O", "24e", 0.2414, 0, 0]], "relaxed_in": "r²SCAN+U (U = 1 eV on uranium and 1 eV on Pu)", "starting_structure": "a calculated one from the Alexandria database"}, "values": {"magnetic_order": "ferromagnetic", "kind_of_order_is_decided_in_this_method": true, "net_moment_μB_per_formula_unit": 4.0, "magnetisation_T": 0.29, "site_moments_μB": {"U": 0.04, "Pu": 3.57}, "with_spin_orbit": {"sizes_of_spin_moments_μB": {"Pu": 3.38}, "net_spin_moment_μB_per_formula_unit": 3.83}, "without_it_on_the_same_k_points": {"sizes_of_spin_moments_μB": {"Pu": 3.57}, "net_spin_moment_μB_per_formula_unit": 4.0}, "list_of_orders": [{"order": "parallel spins", "energy_meV_per_magnetic_atom": 0}, {"order": "spins opposed in 2/3 of the Pu–Pu pairs at 6.12 Å and 1/3 at 6.15 Å", "energy_meV_per_magnetic_atom": 0.5}, {"order": "spins opposed in 2/3 of the Pu–Pu pairs at 6.12 Å and 2/3 at 6.15 Å", "energy_meV_per_magnetic_atom": 0.9}, {"order": "spins opposed in 1/3 of the Pu–Pu pairs at 6.12 Å and 2/3 at 6.15 Å", "energy_meV_per_magnetic_atom": 1.3}]}, "ground_state": {"method": "r²SCAN+U", "program": "dft", "energy_above_hull_meV_per_atom": 55}, "notes_on_the_results": {"notes": ["By their coarse meshes of k-points, the list's energies can be several meV off.", "This is the lowest state found from five collinear starts. The list's distances and energies, per Pu, are from rougher runs with fewer k-points, on the structure relaxed from parallel spins. With the full k-points, and relaxed only where that promised a gain, the best other state lies 0.5 meV per Pu higher. The list leaves out further states, from +1.8 up.", "An order of the f orbitals strains the crystal by up to 0.5% and shifts atoms by up to 0.01 Å, which is averaged out in the structure that is given.", "The electrons with a U may settle in several states, and this is the lowest that a search found in this cell. The orbitals with a U have less symmetry than the starting structure, and the atoms were free to follow. A run that starts from free atoms' orbitals, with high parallel spins, ends instead in another insulating state. That lies 14 meV per atom above the lowest state that a search of the orbitals finds, with both on a starting guess that a learned potential had relaxed and DFT hadn't."]}}